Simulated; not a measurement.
{"formula": "KNaTe", "space_group": "Pnma", "property": "point defect", "of": {"defect": "Na vacancy"}, "method": {"name": "HSE06 supercell at one k-point, with the atoms held where r²SCAN+rVV10 left them after a search in PBEsol, and corrected for its size", "program": "VASP 6.6.1, with our DFT code for the band gap and the permittivities, and pydefect 0.10.1 for the correction", "known_error": "This sort of defect wasn't checked systematically, but donors' levels deeper than 0.1 eV were 0.3 eV from measured ones on average, and anion vacancies' 0.5 eV; it binds localised holes less deeply than our study in r²SCAN, by up to 2 eV in the widest gaps."}, "notes": ["The remaining notes are on the crystal's structure and ground state.", "The gap in r²SCAN+rVV10 is typically 20 to 30% too narrow, by our tests.", "With spin–orbit coupling a gap in r²SCAN+rVV10 is usually too narrow, so it needn't be nearer the real one than the gap without."], "caution": "Some of these results are doubtful; see the notes after them.", "structure": {"cell": {"a": 8.491, "b": 5.106, "c": 9.186}, "sites": [["K", "4c", 0.0113, 0.25, 0.1892], ["Na", "4c", 0.1473, 0.25, 0.5747], ["Te", "4c", 0.2767, 0.25, 0.8952]], "relaxed_in": "r²SCAN+rVV10", "starting_structure": "a measured one from the Crystallography Open Database"}, "values": {"host_band_gap_eV": 2.89, "stable_charges": [0, -1], "further_charges_may_be_stable": true, "transition_levels": [{"charges": "0/-1", "above_valence_band_eV": null, "below_conduction_band_eV": null}]}, "ground_state": {"method": "r²SCAN+rVV10", "program": "our DFT code", "energy_above_hull_meV_per_atom": 0, "magnetic_order": "none"}, "notes_on_the_results": {"notes": ["Charges from +1 to −1 were calculated, in a supercell of 48 atoms whose images lie 12.5 Å apart. There, at one k-point, VASP relaxed five defect structures with PBEsol, and then, with r²SCAN+rVV10, the best at each charge that the defect held. A relaxation stops, often at its first step in the second functional, once it is predicted to gain under 4 meV more in the first or 8 meV in the second, and that gain is counted. One that runs out of steps may have up to 50 meV left. The size correction (after Kumagai and Oba) uses a static permittivity of 7.4 to 8.1 by axis.", "VASP then ran HSE06 on two of the defect's structures and on the perfect cell, with the atoms held. Those are the states that were stable in r²SCAN or might become so, and the hybrid hasn't tested any other charge. The valence-band top is the perfect cell's highest level, moved by r²SCAN's step from its k-point to the true top, and the gap of 2.9 eV is HSE06's by our DFT code. These values leave out spin–orbit coupling, which narrows the ground state's gap by 0.20 eV.", "As the Fermi level rises through the gap, the defect's charge goes from 0 to −1. (0/−1) isn't settled: at a charge of 0, the study in r²SCAN traps its hole, and the hybrid binds it less than that study does, and by under 0.6 eV if at all, on a structure from that study. It isn't known whether the defect can turn positive.", "Counting from the valence-band top, the study from r²SCAN+rVV10's energies, in the same gap, has (0/−1) at 0.73 eV.", "At a charge of −1, its 4 nearest Te (at first 3.11 to 3.16 Å away) move about 0.15 Å outwards, and its 3 nearest K (at first 3.61 to 3.72 Å away) move about 0.3 Å inwards.", "The study in r²SCAN traps a hole 0.73 eV from the valence-band top, at a charge of 0. Methods can differ by half an eV or more on such a carrier, even on one structure.", "These further numbers aren't settled. A state at a charge of 0 isn't counted, since a carrier is bound less than in the study in r²SCAN. If it is counted, then by HSE06's own states, at 0 and −1, (0/−1) lies 0.25 eV above the valence-band top. The energy of so spread a hole depends on the cell. At its one k-point, the perfect crystal's highest filled level lies 0.07 eV below the valence-band top, and the hole gains up to 0.08 eV by exchange with itself.", "No starting structure put a second hole into the first one's distortion, so a state with two may lie lower than any here, which would deepen its level or add one.", "HSE06 often makes so wide a gap too narrow, by a few tenths of an eV or, in the widest, by over 2 eV, so levels may lie further from one edge or both than is given, and one just inside the true gap may be missed.", "The remaining notes are on the crystal's structure and ground state.", "An estimate puts this formula's other structure higher. It rests on a stored DFT result in our DFT code's r²SCAN, shifted by a fit to the scale of our DFT code's r²SCAN+rVV10. Only the shift depends on a structure that a learned potential relaxed."]}, "run_times": {"this_property": ["Our DFT code, r²SCAN single point, 2 runs (12 atoms): 6 s (24 k-points) and 15 s (90 k-points) on 4 vCPUs (Intel Xeon).", "Our DFT code, r²SCAN single point with band energies (12 atoms, 24 k-points, bands at 54 k-points): 7 s on 16 vCPUs (Intel Xeon).", "Our DFT code, r²SCAN single point with band energies, 2 runs (12 atoms, bands at 4 k-points): 9 s (24 k-points) and 12 s (54 k-points) on 4 vCPUs (Intel Xeon).", "Our DFT code, HSE06 single point (12 atoms, 45 k-points): 58 s on 16 vCPUs (Intel Xeon).", "Our DFT code, r²SCAN DFPT Γ-point phonons, permittivity and Born charges with their ground state (12 atoms, 54 k-points, 360-point k-mesh for the field's response in a reduced basis): 7.0 min on 16 vCPUs (Intel Xeon).", "pydefect, finite-size charge corrections, 10 runs: 2 to 3 s each on 4 vCPUs (AMD EPYC), summing to 23 s.", "Its runs, timed or not, include those on the perfect crystal, and the semilocal search for the defect's structures."]}}